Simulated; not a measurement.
{"formula": "Nb14InSn", "space_group": "Cmmm", "property": "electric field gradients and quadrupole couplings", "method": {"name": "r²SCAN", "program": "dft", "known_error": "In our tests on 74 crystals, 83 quadrupole couplings of various elements lay typically 10% from the measured ones, and within 25% four times in five, though small ones can be far off."}, "notes": ["The gradients are for atoms at rest. Vzz is the tensor's principal value of largest size. A coupling is the size of eQVzz/h, for the isotope's tabulated quadrupole moment Q (Stone, IAEA, INDC(NDS)-0833, 2021). A site's number counts its element's sites in the structure's order.", "Spin–orbit coupling is left out, which can move the gradients at and beside In and Sn. In our tests it moved some heavy elements' by next to nothing, and Bi's in Bi₂Se₃ by over half."], "caution": "Some of these results are doubtful; see the notes after them.", "structure": {"cell": {"a": 6.878, "b": 9.279, "c": 9.215}, "sites": [["Nb", "2a", 0, 0, 0], ["Nb", "2b", 0.5, 0, 0], ["Nb", "4e", 0.25, 0.25, 0], ["Nb", "4f", 0.25, 0.25, 0.5], ["Nb", "8n", 0, 0.2493, 0.2566], ["Nb", "8o", 0.2501, 0, 0.2398], ["In", "2c", 0.5, 0, 0.5], ["Sn", "2d", 0, 0, 0.5]], "relaxed_in": "r²SCAN", "starting_structure": "a calculated one from the Alexandria database"}, "values": {"sites": {"Nb1": {"Vzz_1e21_V_per_m2": null}, "Nb2": {"Vzz_1e21_V_per_m2": 0.7, "asymmetry": 0.87, "isotope": "93Nb", "quadrupole_coupling_size_MHz": 5.41, "highest_NQR_line_MHz": 0.844}, "Nb3": {"Vzz_1e21_V_per_m2": -1.61, "asymmetry": 0.58, "isotope": "93Nb", "quadrupole_coupling_size_MHz": 12.5, "highest_NQR_line_MHz": 2.03}, "Nb4": {"Vzz_1e21_V_per_m2": 5.69, "asymmetry": 0.48, "isotope": "93Nb", "quadrupole_coupling_size_MHz": 44.0, "highest_NQR_line_MHz": 7.2}, "Nb5": {"Vzz_1e21_V_per_m2": -3.81, "asymmetry": 0.27, "isotope": "93Nb", "quadrupole_coupling_size_MHz": 29.5, "highest_NQR_line_MHz": 4.89}, "Nb6": {"Vzz_1e21_V_per_m2": -3.22, "asymmetry": 0.82, "isotope": "93Nb", "quadrupole_coupling_size_MHz": 24.9, "highest_NQR_line_MHz": 3.92}, "In": {"Vzz_1e21_V_per_m2": 6.16, "asymmetry": 0.83, "Vzz_axis": "along a", "isotope": "115In", "quadrupole_coupling_size_MHz": 115, "highest_NQR_line_MHz": 18.0}, "Sn": {"Vzz_1e21_V_per_m2": -3.98, "asymmetry": 0.32}}}, "ground_state": {"method": "r²SCAN", "program": "dft", "energy_above_hull_meV_per_atom": 28, "magnetic_order": "none"}, "notes_on_the_results": {"notes": ["In 10²¹ V/m², Vzz comes out as −0.33 (asymmetry 0.79) at Nb1. That isn't given as a value, since it changes much with the k-points.", "By Löwdin's projections, In's p orbital along the axis of Vzz holds 0.76 electrons, and the two across it 0.87 each on average. These counts move charge from anions to cations, so they compare only between sites with like neighbours, and to about 0.03 electron. In our tests an imbalance of under 0.2 electron followed the gradient poorly.", "At Nb2, Nb3, Nb4, Nb5, Nb6 and Sn, a coarser mesh of k-points may change the gradient by up to a quarter, or by 0.04 × 10²¹ V/m² where it is small.", "Where the asymmetry is near 1, Vzz's sign and axis say little."]}, "run_times": {"this_property": ["r²SCAN single point with electric field gradients, 2 runs (16 atoms): 19 s (294 k-points) and 34 s (847 k-points) on 16 vCPUs (Intel Xeon).", "r²SCAN single point (16 atoms, 768 k-points): 35 s on 16 vCPUs (AMD EPYC).", "Together these used 23 vCPU-minutes."]}}